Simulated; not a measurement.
{"material": "amorphous Hf₈₇Zr₁₃ oxynitride with 6% N", "nominal_atomic_percent": {"Hf": 29.57, "N": 3.96, "O": 62.05, "Zr": 4.42}, "how_its_cells_were_made": "The learned potential PET-MAD-S 1.6 cooled 6 melts of about 100 atoms (starting temperature 4200 to 4500 K) at 94 to 280 K/ps, with its pressure corrected to DFT's, to 45% of their starting temperature, and then to 300 K in a few ps. VASP, in r²SCAN+rVV10 without spin, then relaxed each glass's atoms and volume at 0 K. Springs kept the hot anions from pairing. So fast a quench leaves more disorder than a real glass has, and the composition may really crystallise or unmix.", "cell": "Number 2 of 6. One cell's values scatter about the glass's.", "atoms_in_the_cell": {"Hf": 29, "N": 4, "O": 62, "Zr": 5}, "structure": {"method": "A learned potential's quench, last relaxed in r²SCAN+rVV10 by our DFT code.", "cubic_cell_side_angstrom": 10.619, "positions_angstrom": {"Hf": [[1.41, 8.37, 2.89], [2.68, 3.28, 0.76], [7.59, 5.63, 1.34], [9.19, 7.74, 5.76], [4.63, 8.63, 8.88], [7.04, 4.88, 7.24], [9.98, 0.87, 1.13], [6.78, 10.53, 1.22], [8.5, 7.6, 9.36], [8.9, 8.32, 2.33], [4.63, 7.76, 2.22], [7.6, 2.53, 9.71], [10.43, 5.35, 8.29], [4.99, 5.05, 10.39], [3.71, 5.58, 7.81], [1.9, 6.92, 10.43], [0.42, 9.52, 8.77], [9.11, 2.55, 6.55], [5.47, 2.71, 2.2], [5.61, 7.45, 5.43], [10.35, 4.19, 0.67], [3.7, 4.63, 4.28], [0.98, 10.58, 5.94], [4.59, 1.44, 9.1], [3.54, 0.35, 3.67], [5.41, 2.37, 6.17], [1.71, 2.7, 8.13], [0.64, 5.11, 5.18], [2.38, 0.01, 0.57]], "N": [[7.41, 3.47, 5.74], [3.9, 6.87, 9.75], [0.4, 3.83, 6.88], [4.22, 7.55, 6.93]], "O": [[8.57, 6.47, 7.64], [6.67, 0.64, 9.76], [1.79, 6.0, 8.51], [1.56, 5.06, 0.78], [7.18, 0.95, 6.09], [8.0, 7.47, 0.63], [4.76, 0.58, 5.26], [1.8, 3.97, 3.94], [1.98, 1.25, 4.6], [0.56, 0.31, 10.21], [3.28, 1.54, 1.96], [6.08, 2.72, 8.18], [4.9, 4.47, 6.28], [5.59, 0.71, 2.84], [7.73, 6.82, 3.07], [9.18, 4.69, 2.21], [2.62, 1.75, 9.92], [10.01, 8.58, 4.05], [1.93, 9.2, 7.39], [3.94, 4.24, 2.06], [9.83, 3.63, 4.6], [10.14, 9.31, 6.63], [8.72, 9.98, 0.89], [3.62, 2.18, 7.39], [7.1, 6.14, 5.61], [1.6, 6.85, 4.23], [10.58, 7.55, 9.26], [0.08, 7.73, 1.56], [6.6, 8.41, 8.79], [5.64, 8.95, 1.02], [0.93, 0.94, 7.7], [2.22, 9.32, 4.74], [5.25, 10.51, 7.81], [6.93, 4.38, 10.5], [3.24, 9.5, 2.27], [0.87, 2.6, 1.58], [9.36, 5.55, 10.17], [0.33, 6.75, 6.58], [7.24, 8.82, 5.9], [9.55, 6.06, 4.72], [9.33, 2.5, 0.07], [10.13, 1.19, 5.39], [9.41, 1.53, 2.87], [5.61, 6.24, 1.26], [2.76, 7.2, 1.73], [8.59, 3.93, 8.17], [4.83, 2.81, 0.2], [3.38, 4.16, 9.35], [6.67, 4.24, 2.78], [8.58, 1.39, 8.17], [1.96, 8.91, 10.14], [0.63, 3.72, 9.46], [5.68, 5.51, 8.55], [4.62, 6.41, 3.97], [7.61, 9.76, 3.03], [8.94, 9.46, 8.85], [4.09, 10.31, 10.06], [5.17, 8.87, 4.04], [4.68, 2.88, 4.22], [2.64, 5.46, 5.99], [0.91, 10.42, 2.14], [7.06, 1.95, 1.17]], "Zr": [[6.56, 10.37, 4.58], [2.2, 7.65, 6.08], [8.08, 4.75, 4.17], [0.4, 2.25, 3.71], [7.31, 10.39, 7.91]]}}, "density": {"method": "The volume that VASP's r²SCAN+rVV10 gave after the learned potential's quench.", "known_error": "It was 4% from the measured density (root mean square) in 45 oxide glasses and dense films.", "g_per_cm3": 9.26}, "thermal_conductivity": {"method": "Calculated by the harmonic theory of Allen and Feldman, in r²SCAN+rVV10 without spin, by our plane-wave PAW DFT code. That relaxed the cell's atoms again at its volume, to 0.003 eV/Å, and found its force constants by perturbation theory, at 500 eV and Γ. They were interpolated to 4×4×4 wavevectors, with the long-ranged forces of the Born charges. A mode's diffusivity sums its couplings to the others by the heat flux, and we gave that sum's delta function a Gaussian's standard deviation of 1.2 meV, which is four spacings of the lower half of the modes. The modes have Bose–Einstein statistics, and the structure is frozen at every temperature. Anharmonicity, the long free paths of sound waves, any electrons' heat and a film's interfaces are left out.", "known_error": "It usually reads low, and it failed its check on films. For about 55 bulk oxide glasses at room temperature, it gave a median 0.8 of the measured value, and 0.65 to 1.1 for eight in ten. About a quarter of those were measured as diffusivities, which we multiplied by our own heat capacities. For 19 oxide and nitride films the median was 0.8 too, but that range was 0.5 to 1.6, and it predicted the changes between one laboratory's films no better than assuming none. In–Zn and In–Ga–Zn oxides read 0.45 to 0.75, and no oxide of Hf or Zr could be checked. Other temperatures are nearly unchecked, and the cold values can be much lower still, as Si₃N₄'s was at 100 K.", "at_300_k_w_per_m_k": 0.872, "along_x_y_and_z_at_300_k_w_per_m_k": [0.868, 0.902, 0.845], "by_temperature_w_per_m_k": {"100 K": 0.418, "150 K": 0.583, "200 K": 0.711, "250 K": 0.805, "300 K": 0.872, "400 K": 0.955, "500 K": 1.0, "600 K": 1.03}}, "dielectric_response": {"method": "Perturbation theory in r²SCAN+rVV10 by our DFT code, on a shifted 2×2×2 mesh, with the ions' part from the harmonic modes at Γ. One soft mode can dominate that part in a cell.", "known_error": "These weren't themselves checked against measurements. In 356 oxide cells both constants were a median 2% above those of a method in VASP, whose static constant erred by about 25% against measured oxides. That one was 1.6 to 1.8 times too high for five of nine films with much La or Zr, and only 0.4 to 0.6 of the four highest measured constants, those of Nb₂O₅, SrTa₂O₆, LaLuO₃ and a bismuth borate.", "electronic_dielectric_constant": 4.78, "static_dielectric_constant": 22.3, "mean_born_charges_e": {"Hf": 5.02, "N": -3.09, "O": -2.56, "Zr": 5.06}}, "notes_on_the_results": {"remarks": ["1 of the 6 melts showed Bragg peaks at first, and ended amorphous only when cooled again, faster."]}, "run_times": ["r²SCAN+rVV10 relaxation, perturbation theory with a field and Allen–Feldman sums in our DFT code (100 atoms): 749 s on 16 vCPUs (AMD EPYC)."]}